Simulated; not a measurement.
{"formula": "LiTlCl4", "space_group": "P-42c", "property": "relaxed structure and formation energy", "method": {"name": "r²SCAN+rVV10", "program": "dft"}, "notes": ["The values with spin–orbit coupling rest on a further run, with no atom moved. All the others leave it out.", "The hull is built from a list of measured and predicted phases of these elements, in the same method. Most of those were relaxed by a learned potential and then loosely by DFT, which in a few left the potential's cell as it was.", "Without spin–orbit coupling, which lowers free atoms of Tl, Pb, Bi and Po, the cohesive energy is too high.", "The formation energy is relative to bcc Li, hcp Tl and Cl₂ molecules.", "The gap of a halide in r²SCAN+rVV10 is typically 25 to 35% too narrow, by our tests."], "structure": {"cell": {"a": 5.341, "c": 11.151}, "sites": [["Li", "2e", 0, 0, 0], ["Tl", "2b", 0.5, 0, 0.25], ["Cl", "8n", 0.2667, 0.2412, 0.6205]], "relaxed_in": "r²SCAN+rVV10", "before_relaxation": {"source": "a calculated one from the Alexandria database", "space_group": "P-42c", "cell": {"a": 5.905, "c": 10.85}, "sites": [["Li", "2e", 0, 0, 0], ["Tl", "2b", 0.5, 0, 0.25], ["Cl", "8n", 0.2359, 0.2516, 0.6179]]}}, "values": {"formation_energy_eV_per_atom": -1.283, "energy_above_hull_meV_per_atom": 51, "cohesive_energy_eV_per_atom": 2.82, "band_gap_eV": 2.69, "gap_is_direct": true, "least_direct_gap_eV": 2.69, "density_g_per_cm3": 3.69, "volume_Å3_per_atom": 26.51, "magnetic_order": "none", "formation_energy_with_spin_orbit_eV_per_atom": -1.274, "band_gap_with_spin_orbit_eV": 2.67, "least_direct_gap_with_spin_orbit_eV": 2.67, "dimensions_of_bonding": 3, "is_polar": false, "nearest_neighbours_Å": {"Li–Cl": 2.34, "Tl–Cl": 2.46}, "neighbours": {"Li": "4 Cl at 2.34 Å [LiCl₄ tetrahedron]", "Tl": "4 Cl at 2.46 Å [TlCl₄ tetrahedron]", "Cl": "1 Li at 2.34 Å and 1 Tl at 2.46 Å"}, "shortest_distances_of_other_pairs_Å": {"Li–Tl": 3.86}, "lowest_mixture_of_other_formulas": [{"formula": "TlCl3", "space_group": "C2/m", "share_of_atoms": 0.667, "formation_energy_eV_per_atom": -0.939, "structure_is_from": "the Materials Project"}, {"formula": "LiCl", "space_group": "Fm-3m", "share_of_atoms": 0.333, "formation_energy_eV_per_atom": -2.126, "structure_is_from": "the Materials Project"}], "energy_above_that_mixture_meV_per_atom": 51}, "notes_on_the_results": {"notes": ["DFT reaches this structure both by itself and after a learned potential has taken the relaxation's first steps. No distortion of lower symmetry was looked for, except any that an order of spins or orbitals brings, so the crystal may be unstable against one.", "Through its 4 Cl, Li shares corners with 4 Tl. Through its 4 Cl, Tl shares corners with 4 Li.", "Another structure of this formula, one from Alexandria in space group C2/m, lies 50 meV per atom below the crystal. That structure has a formation energy of −1.333 eV per atom and 23.8 Å³ per atom, and is listed with 6 atoms in its primitive cell. On its own mesh of k-points, that structure's gap is 2.4 eV in r²SCAN+rVV10.", "No moments survive from a start with parallel spins.", "The band gap is direct, at Γ."], "on_the_method": {"known_error": "On compounds with a large volume per atom in our tests, it missed measured formation enthalpies by 0.06 eV per atom and volumes by 1.7% on average. Its competing phases and elements may have used any of our builds. Put on one zero, their energies agreed within 0.13 meV per atom in nine of ten, but about one magnetic run in fifty ended in another state."}}, "run_times": {"relaxation_and_ground_state": ["The learned potential PET-MAD, first guess at the structure, which DFT may not use (12 atoms): 10 s on 4 vCPUs (AMD EPYC).", "r²SCAN+rVV10 single point, 4 runs (12 atoms): from 9 s (18 k-points) to 23 s (128 k-points) on 4 vCPUs (Intel Xeon), summing to 74 s.", "r²SCAN+rVV10 relaxation, 3 runs (12 atoms): from 11 s (18 k-points, 2 steps) to 22 s (32 k-points, 6 steps) on 4 vCPUs (Intel Xeon), summing to 53 s.", "r²SCAN+rVV10 single point with band energies (12 atoms, 32 k-points, bands at 43 k-points): 15 s on 16 vCPUs (Intel Xeon).", "r²SCAN+rVV10 single point with band energies (12 atoms, 32 k-points, bands at 3 k-points): 13 s on 4 vCPUs (Intel Xeon).", "r²SCAN+rVV10+SOC single point with band energies (12 atoms, 18 k-points, bands at 9 k-points): 11 s on 16 vCPUs (Intel Xeon).", "Together these used 17 vCPU-minutes."]}}